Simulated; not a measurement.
{"formula": "Ba2TeSe", "space_group": "R-3m", "property": "refractive index and optical absorption", "method": {"name": "r²SCAN+rVV10 by independent particles, moved to HSE06's gap, without excitons, local fields, phonons or spin–orbit coupling", "program": "dft", "known_error": "In our tests on 54 crystals with direct gaps over 1.2 eV, it missed the refractive index measured below the gap by 3% on average, while Abbe numbers were about a quarter too high, and absorption near the edge was often only half the measured."}, "notes": ["If p, d or f levels of Te form a band edge, spin–orbit coupling mixes them, which can shrink the spread between polarisations.", "The onsets share the error of HSE06's gap. In our tests on 150 semiconductors to which it gave 1 to 4 eV, HSE06 missed the measured gap by 0.3 eV on average, and was up to about 1 eV too narrow in ionic ones.", "Coordinates of k are in the reciprocal axes of the conventional cell.", "The remaining notes are on the crystal's structure and ground state.", "The gap in r²SCAN+rVV10 is typically 20 to 30% too narrow, by our tests.", "With spin–orbit coupling a gap in r²SCAN+rVV10 is usually too narrow, so it needn't be nearer the real one than the gap without."], "caution": "Some of these results are doubtful; see the notes after them.", "values": {"refractive_index_at_long_wavelengths": 2.27, "electronic_permittivity": 5.15, "refractive_index_at_589_nm": 2.44, "birefringence_at_long_wavelengths": 0.005, "birefringence_at_589_nm": 0.001, "abbe_number": null, "onset_of_direct_absorption_at_1_per_μm_eV": 2.75, "onset_above_band_gap_eV": 0.37, "onset_of_direct_absorption_at_10_per_μm_eV": 3.0, "direct_absorption_at_589_nm_per_μm": 0, "efficiency_of_an_ideal_solar_cell_0.5_μm_thick_by_direct_absorption_percent": 6.6}, "structure": {"cell": {"a": 4.81, "c": 23.646}, "sites": [["Ba", "6c", 0, 0, 0.2451], ["Te", "3a", 0, 0, 0], ["Se", "3b", 0, 0, 0.5]], "relaxed_in": "r²SCAN+rVV10", "starting_structure": "a calculated one from the Alexandria database"}, "ground_state": {"method": "r²SCAN+rVV10", "program": "dft", "energy_above_hull_meV_per_atom": 12, "magnetic_order": "none"}, "notes_on_the_results": {"notes": ["Every transition is moved up by 0.46 eV, which makes the least direct gap 2.75 eV, as in HSE06. The band gap in HSE06 is 2.39 eV, and without phonons nothing is absorbed between the two.", "The transition across r²SCAN+rVV10's least direct gap, at the zone-boundary point k = (0, 0.5, 1), is allowed: its Kane energy 2|p|²/m is 1.39 eV, as a mean over polarisations (2.1 across c and 0.00 along c). Another strong transition lies only 0.10 eV higher, and isn't counted.", "Some polarisation reaches 1 per μm at 2.75 eV, and at 2.84 eV all of them do, a spread of 0.10 eV. By axis, it is first reached at 2.75 eV across c and 2.84 eV along c.", "Up to 10 eV, the mean ε₂, smoothed, has a peak of 8.0 at 6.2 eV.", "The mean index rises by 0.1934 from 656 to 486 nm, for an Abbe number of 7.5, which doesn't count, since the crystal absorbs at or near those wavelengths.", "Sunlight (AM1.5G) offers 7.7 mA/cm² above the band gap of 2.39 eV, of which a film 500 nm thick on a mirror, with no reflection at its front, absorbs 3.5 by direct transitions. With only the radiative loss of a perfect absorber with that gap, a film's efficiency would be 6.6%. With so indirect a gap a real film also absorbs with a phonon's help, as silicon does, and could be far more efficient.", "Spin–orbit coupling, which is left out, narrows the least direct gap by 0.21 eV, and may move the onsets by as much."]}, "run_times": {"this_property": ["HSE06 single point with band energies (4 atoms, 64 k-points, bands at 1 k-point): 13 s on 16 vCPUs (AMD EPYC).", "r²SCAN+rVV10 single point with independent-particle optics, 2 runs (4 atoms, 108 k-points): 11 s (1 k-point for the optics, 20 empty bands) and 3.8 min (38 empty bands) on 4 vCPUs (AMD EPYC).", "Together these used 19 vCPU-minutes."]}}